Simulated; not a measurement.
{"formula": "CeVF6", "space_group": "C2/m", "property": "electric field gradients and quadrupole couplings", "method": {"name": "r²SCAN+U (U = 1 eV on Ce and 1 eV on V)", "program": "dft", "known_error": "In our tests on 74 crystals, none a known magnet or with a U, 83 quadrupole couplings lay typically 10% from the measured ones, but small ones can be far off, and in four salts with nearly degenerate d orbitals Fe's Mössbauer splittings were mostly 1.6 to 3 times too large."}, "notes": ["The gradients are for atoms at rest. Vzz is the tensor's principal value of largest size. A coupling is the size of eQVzz/h, for the isotope's tabulated quadrupole moment Q (Stone, IAEA, INDC(NDS)-0833, 2021). A site's number counts its element's sites in the structure's order.", "Spin–orbit coupling is left out, which can move the gradients at and beside Ce. In our tests it moved some heavy elements' by next to nothing, and Bi's in Bi₂Se₃ by over half.", "The gradients are those of the magnetic state, whose order, uneven filling of the orbitals or slight distortion can give a site a gradient or an asymmetry that the structure's symmetry forbids. Where it makes a site's atoms differ, the largest is given. An NQR line leaves out the hyperfine field of that order, which would split it.", "The remaining notes are on the crystal's structure and ground state.", "In our tests on five chlorides and bromides, the gap in r²SCAN with a U was up to 1.5 eV too narrow. We have tested no fluoride, whose gap may be several eV too narrow.", "r²SCAN+U can choose the wrong magnetic order, or give one to a crystal that really has none."], "caution": "The crystal's structure or ground state is in some doubt; see the notes after the results.", "values": {"sites": {"Ce": {"Vzz_1e21_V_per_m2": null}, "V": {"Vzz_1e21_V_per_m2": 8.49, "asymmetry": 0.05, "Vzz_axis": "at 55° to its shortest bond (to F)", "isotope": "51V", "quadrupole_coupling_size_MHz": 10.7, "highest_NQR_line_MHz": 2.29}, "F1": {"Vzz_1e21_V_per_m2": 6.86, "asymmetry": 0.32}, "F2": {"Vzz_1e21_V_per_m2": 7.02, "asymmetry": 0.24}}}, "structure": {"cell": {"a": 10.074, "b": 6.018, "c": 5.832, "beta": 124.89}, "sites": [["Ce", "2a", 0, 0, 0], ["V", "2d", 0, 0.5, 0.5], ["F", "4i", 0.2724, 0, 0.3583], ["F", "8j", 0.0424, 0.2717, 0.7691]], "relaxed_in": "r²SCAN+U (U = 1 eV on Ce and 1 eV on V)", "starting_structure": "a calculated one from the Alexandria database"}, "ground_state": {"method": "r²SCAN+U", "program": "dft", "energy_above_hull_meV_per_atom": 74, "magnetic_order": "ferromagnetic", "kind_of_order_is_decided_in_this_method": false}, "notes_on_the_results": {"notes": ["In 10²¹ V/m², Vzz comes out as +0.98 (asymmetry 0.31) at Ce. That isn't given as a value, since the f shell may be partly filled, and this calculation can't be relied on for which of its orbitals are filled.", "By Löwdin's projections, V's d orbitals hold 3.04 electrons, and dxy + dx²−y² − (dxz + dyz)/2 − dz² is +0.54, with z along the axis of Vzz. These counts move charge from anions to cations, so they compare only between sites with like neighbours, and to about 0.03 electron. A positive imbalance makes Vzz more positive, but uneven p orbitals, which aren't counted, often outweigh it.", "The remaining notes are on the crystal's structure and ground state.", "The magnetic order is undecided, since the runs disagree on how the lowest states rank.", "The magnetic order is in doubt, since the runs that ranked the orders may have filled the orbitals differently.", "The electrons with a U may settle in several states, and this is the lowest that a search found in this cell."]}, "run_times": {"this_property": ["r²SCAN+U single point with electric field gradients (8 atoms, 288 k-points, spin-polarised): 1.7 min on 16 vCPUs (Intel Xeon).", "r²SCAN+U single point (8 atoms, 288 k-points, spin-polarised): 60 s on 16 vCPUs (Intel Xeon).", "Together these used 43 vCPU-minutes."]}}